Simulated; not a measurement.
{"formula": "Mg2Sn", "space_group": "Fm-3m", "property": "Seebeck coefficient against doping and temperature", "of": {"carriers": "electrons"}, "method": {"name": "Boltzmann equation at a constant relaxation time, on HSE06's bands with spin–orbit coupling, as our own script fitted them to its levels and r²SCAN's", "program": "The DFT code and BoltzTraP2 26.3.1", "known_error": "In our tests on five undoped semimetals at 300 K, it had the wrong sign in two, and missed the measured coefficients by 8 to 79 μV/K, while it gave another, Fe₂VAl, a false gap of about 1 eV. In later tests with the DFT code on ScAs and WSi₂, whose bands overlap by over 1 eV, it had the right signs, and missed their small coefficients by up to 7 μV/K. In our tests on 16 doped crystals with gaps under 1 eV in r²SCAN, it missed 66 measured coefficients by 20 μV/K in the median, and nine in ten by under 70."}, "notes": ["BoltzTraP2 interpolated the bands from 200 k-points that symmetry leaves distinct, and misses further points near the edges by about 1 meV.", "The undoped values hang on the gap, and the coefficient above all on the assumption that electrons and holes have the same relaxation time.", "Each mass is that of one parabolic band with as many electrons and the same conductivity or Seebeck coefficient. Those are of the electrons alone, and count the undoped crystal's own among them.", "While one sign of carrier conducts, the coefficient depends on how the relaxation time changes with energy, and not on its length. The second set of values has scattering in proportion to the density of states, which in doped crystals missed measurements by more, nearly always falling short, and sometimes had the wrong sign.", "Doping only moves the Fermi level in the static crystal's bands, which is crude at 10²¹ per cm³. Phonon drag and polarons are left out, and whether the crystal can be so doped or so heated isn't calculated.", "The remaining notes are on the crystal's structure and ground state.", "With spin–orbit coupling a gap in r²SCAN is usually too narrow, so it needn't be nearer the real one than the gap without."], "caution": "Some of these results are doubtful; see the notes after them.", "values": {"net_doping_per_cm3": [1e+18, 1e+19, 1e+20, 1e+21], "seebeck_coefficient_microvolt_per_K": {"300 K": [-67, -158, -87, -40], "600 K": [-49, -87, -154, -76], "900 K": [-52, -70, -166, -106]}, "seebeck_coefficient_with_scattering_by_density_of_states_microvolt_per_K": {"300 K": [-34, -98, -39, -22], "600 K": [-23, -42, -75, -41], "900 K": [-21, -29, -75, -59]}, "conductivity_over_relaxation_time_1e18_per_ohm_m_s": {"300 K": [1.1, 1.7, 11, 99], "600 K": [4.0, 4.2, 11, 99], "900 K": [8.6, 8.7, 13, 100]}, "undoped_seebeck_coefficient_microvolt_per_K": {"300 K": -48, "600 K": -45, "900 K": -50}, "undoped_seebeck_coefficient_with_scattering_by_density_of_states_microvolt_per_K": {"300 K": -22, "600 K": -21, "900 K": -20}, "undoped_conductivity_over_relaxation_time_1e18_per_ohm_m_s": {"300 K": 1.1, "600 K": 3.9, "900 K": 8.5}, "undoped_carriers_of_each_sign_per_cm3": {"300 K": 4.7e+18, "600 K": 2e+19, "900 K": 4.6e+19}, "fermi_level_above_the_conduction_band_bottom_eV": {"300 K": [-0.02, 0.01, 0.12, 0.4], "600 K": [-0.02, -0.01, 0.1, 0.39], "900 K": [-0.02, -0.01, 0.07, 0.38]}, "conductivity_mass_in_electron_masses": {"300 K": [0.22, 0.22, 0.25, 0.29], "600 K": [0.25, 0.25, 0.26, 0.28], "900 K": [0.26, 0.26, 0.27, 0.28]}, "seebeck_mass_in_electron_masses": {"300 K": [0.56, 0.56, 0.66, 1.3], "600 K": [0.68, 0.68, 0.77, 1.3], "900 K": [0.85, 0.86, 0.92, 1.3]}, "highest_power_factor_over_relaxation_time_1e10_W_per_m_K2_s": {"300 K": 16, "600 K": 57, "900 K": 110}, "doping_at_that_power_factor_per_cm3": {"300 K": 1e+21, "600 K": 1e+21, "900 K": 1e+21}, "seebeck_coefficient_at_that_power_factor_microvolt_per_K": {"300 K": -40, "600 K": -76, "900 K": -106}, "with_a_coefficient_of_at_least_100_microvolt_per_K": {"highest_power_factor_over_relaxation_time_1e10_W_per_m_K2_s": {"300 K": 8.2, "600 K": 47}, "doping_at_that_power_factor_per_cm3": {"300 K": 7e+19, "600 K": 5e+20}, "seebeck_coefficient_at_that_power_factor_microvolt_per_K": {"300 K": -100, "600 K": -101}}, "gap_of_these_bands_eV": 0.03}, "structure": {"cell": {"a": 6.76}, "sites": [["Mg", "8c", 0.25, 0.25, 0.25], ["Sn", "4a", 0, 0, 0]], "relaxed_in": "r²SCAN", "starting_structure": "a measured one from the Crystallography Open Database"}, "ground_state": {"method": "r²SCAN", "program": "dft", "energy_above_hull_meV_per_atom": 0, "magnetic_order": "none"}, "notes_on_the_results": {"notes": ["The bands are r²SCAN's, corrected by a fit to HSE06's own levels at 58 k-points. Near the edges the fit misses a point that is left out of it by about 1 meV, on average.", "The bands have a gap of 0.03 eV, against a gap of 0.04 eV in r²SCAN with spin–orbit coupling. A narrow gap or an overlap can change much with the method, and these results with it.", "Within 0.3 eV of their bottom, the conduction bands have minima at X (3 valleys) and at X (3 valleys, 0.28 eV higher). Valleys with a barrier of under 15 meV between them count as one.", "The undoped crystal's own electrons and holes change the coefficient by 10 μV/K or more up to 10¹⁹ per cm³ at 300 K, up to 10²⁰ at 600 K and up to 10²⁰ at 900 K, and the second set's often at heavier doping and lower temperature too. Those values hang on the gap, and on giving electrons and holes the same relaxation time.", "The highest power factor is sought among the dopings of 10¹⁷ to 10²¹ per cm³ that give the coefficient the carriers' own sign, and leave the Fermi level within 0.5 eV of the gap. At 300, 600 and 900 K it is still rising at one of those limits. At 300 and 600 K its coefficient is under 100 μV/K in size, so the carriers' own conduction of heat would leave a poor thermoelectric.", "The remaining notes are on the crystal's structure and ground state.", "In r²SCAN, a gap as narrow as this crystal's is often half the real one, or less."]}, "run_times": {"this_property": ["r²SCAN+SOC single point with band energies, 8 runs (3 atoms, 6×6×6 k-mesh): from 6 s (bands at 10 k-points) to 14 s (bands at 113 k-points) on 4 vCPUs (AMD EPYC), summing to 67 s.", "Gaussian-process model of a hybrid's correction to the bands, 3 runs: 1 to 2 s each on 4 vCPUs, summing to 5 s.", "HSE06+SOC single point with band energies, 2 runs (3 atoms, 5×5×5 k-mesh, light settings): 35 s (bands at 28 k-points) and 40 s (bands at 20 k-points) on 16 vCPUs (AMD EPYC).", "BoltzTraP2, band interpolation and Boltzmann transport (3 atoms, 5 bands, 200 irreducible k-points): 12 s on 4 vCPUs (Intel Xeon).", "BoltzTraP2, band interpolation and search for valleys (3 atoms, 5 bands, 200 irreducible k-points): 15 s on 4 vCPUs (Intel Xeon).", "Together these used 27 vCPU-minutes."]}}